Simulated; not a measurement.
{"material": "amorphous Fe₄₄P₂₅Co₁₇Si₁₄", "nominal_atomic_percent": {"Co": 17.0, "Fe": 44.0, "P": 25.0, "Si": 14.0}, "how_its_cells_were_made": "The learned potential PET-OMat-S 1.0 cooled 4 melts of about 100 atoms (starting temperature 1500 to 1800 K) at 17 to 19 K/ps, with its pressure corrected to DFT's, to 45% of their starting temperature, and then to 300 K in a few ps. VASP, in r²SCAN at one k-point, with collinear spin from a ferromagnetic start, then relaxed each glass's atoms and volume at 0 K. So fast a quench leaves more disorder than a real glass has, and the composition may really crystallise or unmix.", "cell": "Number 2 of 4. One cell's values scatter about the glass's.", "atoms_in_the_cell": {"Co": 17, "Fe": 44, "P": 25, "Si": 14}, "structure": {"method": "A learned potential's quench, relaxed in r²SCAN by VASP.", "cubic_cell_side_angstrom": 10.499, "positions_angstrom": {"Co": [[2.4, 4.47, 9.43], [7.51, 7.09, 2.68], [9.03, 3.97, 7.88], [1.6, 8.91, 0.28], [7.4, 0.57, 5.02], [3.99, 6.05, 8.09], [8.96, 9.01, 3.99], [10.27, 9.92, 2.02], [5.75, 3.72, 2.92], [5.23, 7.65, 9.51], [1.21, 7.5, 2.23], [4.82, 3.77, 5.44], [1.56, 7.05, 8.66], [1.19, 0.77, 3.73], [9.45, 3.37, 3.45], [5.32, 8.32, 2.76], [5.1, 1.16, 8.53]], "Fe": [[0.22, 6.02, 6.2], [10.33, 7.13, 0.06], [5.38, 6.09, 1.56], [2.37, 4.68, 5.06], [4.7, 3.62, 8.05], [3.01, 6.64, 0.34], [3.42, 0.24, 10.29], [9.69, 1.73, 5.47], [9.94, 5.58, 2.05], [5.41, 1.7, 1.08], [3.64, 4.16, 1.28], [2.51, 1.89, 8.42], [1.76, 1.1, 6.18], [6.27, 10.01, 10.37], [1.64, 9.64, 8.12], [5.18, 10.11, 6.17], [0.01, 9.86, 5.86], [7.64, 8.86, 6.51], [6.67, 5.41, 8.77], [4.45, 5.87, 3.81], [7.78, 2.35, 1.61], [9.84, 7.97, 7.69], [1.77, 2.55, 0.48], [5.23, 0.19, 3.61], [0.94, 3.41, 6.76], [9.37, 2.2, 9.97], [7.41, 3.22, 5.14], [0.67, 0.62, 9.97], [8.84, 5.79, 4.25], [2.25, 7.36, 4.68], [10.38, 1.23, 7.77], [8.46, 8.81, 0.62], [3.38, 1.69, 2.43], [5.91, 7.3, 5.16], [7.95, 6.2, 0.31], [10.3, 4.73, 10.05], [7.31, 10.27, 2.31], [8.47, 10.38, 8.96], [2.94, 9.47, 2.73], [6.02, 3.9, 0.4], [3.71, 8.21, 7.05], [7.91, 6.01, 6.57], [7.76, 7.95, 8.97], [1.49, 3.74, 2.73]], "P": [[3.89, 6.08, 5.93], [1.44, 5.24, 0.94], [8.57, 0.35, 6.79], [4.77, 10.11, 1.57], [3.23, 8.45, 9.43], [1.66, 0.42, 1.51], [0.87, 2.83, 4.6], [3.44, 0.12, 7.32], [8.82, 0.49, 0.73], [9.17, 6.06, 8.63], [6.44, 7.98, 0.83], [0.86, 9.05, 3.86], [6.78, 3.97, 7.1], [3.12, 2.88, 6.39], [10.27, 9.1, 9.51], [0.58, 3.07, 8.88], [6.62, 1.85, 3.42], [6.76, 9.11, 4.29], [4.68, 5.39, 9.97], [1.38, 7.97, 6.63], [3.96, 2.57, 10.02], [3.63, 3.7, 3.5], [9.52, 7.78, 2.23], [9.2, 7.57, 5.55], [3.39, 7.27, 2.43]], "Si": [[4.1, 8.73, 4.66], [2.07, 5.28, 7.33], [7.73, 4.69, 2.19], [6.61, 5.26, 4.39], [10.02, 3.27, 1.36], [7.01, 1.74, 9.76], [3.34, 0.7, 4.64], [6.0, 7.17, 7.4], [6.04, 9.53, 8.19], [9.5, 4.11, 5.67], [8.07, 3.99, 10.04], [0.74, 5.78, 3.89], [9.17, 1.03, 3.34], [5.86, 1.84, 6.36]]}}, "density": {"method": "The volume that VASP's r²SCAN gave after the learned potential's quench.", "known_error": "Against 31 measured amorphous metals it was 3% high on average, and its root-mean-square error in a change was 9%.", "g_per_cm3": 6.64}}